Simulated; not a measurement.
{"material": "amorphous SiO₂/largely crystalline HfO₂ with an oxide layer of 75% Ti and 25% Ge", "family": "dipole layers between amorphous silica and largely crystalline hafnia", "design": {"dopant": "Ti", "codopant": "Ge", "share": 25}, "added_cations_1e14_per_cm2": {"Ge": 1.81, "Ti": 5.44}, "method": "Learned potentials made this structure. NEP89 quenched the two films, and PET-MAD relaxed them, and then, with every mass set to 25 u, melted the middle of the stack at 5000 K, held it at 3200 K for 4.5 ps, cooled it to 1400 K in 9 ps and then to 100 K, and relaxed it. r²SCAN at 500 eV (PAW, Γ point, dipole correction) then relaxed it for up to 12 steps, towards 0.12 eV/Å. Atoms tagged 0 stayed where the potentials put them, and those tagged 2 moved as one body. The undoped stacks' and crystalline oxides' values were calculated beforehand in the DFT code, with the same PAW files. A threshold shift is the vacuum step of a blank, which is the same stack with a layer of HfO₂, less this stack's.", "check_against_measurements": "This method missed its check: for six elements, differences between mean shifts were 0.32 V off, where 0.25 was allowed and predicting no change gives 0.44. That supports a large change's direction, and not its size. The other quantities are unchecked. No measured shift was compared for Ge. Measured with Ti alone, in other stacks: about +0.25 V for 1 nm of its oxide (Maeng et al., Applied Physics Letters 96, 082905, 2010).", "limits": "There is no silicon channel, gate metal or fixed charge, and the layer was put at the interface by hand. The potentials have no explicit long-range electrostatics. PET-MAD's energies favour large dipoles more than r²SCAN's do, so it probably exaggerates differences between layers. The slab's free faces can set its gap. The melt's height is fixed by an assumed volume for each oxide, which the added thickness mostly repeats.", "note": "This is one small glass. Its step scatters from glass to glass by 0.6 to 1.2 V, depending on the layer, so only the mean of many is a prediction. A state's shares are as the DFT code divides it among the atoms, and another division would give other shares.", "zero_of_the_shifts": "The blank only adds HfO₂ to HfO₂, which should shift nothing, yet its vacuum step lies 0.26 ± 0.05 V from that of the stack with no layer, for an unknown cause. So the zero of these shifts is unsure by about that much, and those from the blank were mostly more negative than the measured ones. This layer's mean shift is negative from the blank and positive from the stack with no layer, so the calculation doesn't show which way it moves a threshold.", "threshold_shift_of_all_cells_V": {"mean": -0.078, "standard_error": 0.054, "cells": 124, "mean_from_the_stack_with_no_layer": 0.187}, "r2SCAN": {"vacuum_step_hafnia_less_silica_eV": -1.81, "slab_gap_eV": 3.568, "highest_filled_state_shares": {"O": 0.95, "Si": 0.0, "Hf": 0.04, "Ge": 0.0, "Ti": 0.0}, "lowest_empty_state_shares": {"O": 0.18, "Si": 0.0, "Hf": 0.02, "Ge": 0.0, "Ti": 0.79}, "threshold_shift_V": 0.834, "largest_force_left_eV_per_angstrom": 0.083, "dopants": {"Ge": {"effective_coordination_number": 4.31, "oxygen_bond_angstrom": 1.798, "share_of_its_oxygens_on_Si": 0.0, "share_of_its_oxygens_on_Hf": 0.78}, "Ti": {"effective_coordination_number": 4.17, "oxygen_bond_angstrom": 1.85, "share_of_its_oxygens_on_Si": 0.3, "share_of_its_oxygens_on_Hf": 0.4}}, "Si_O_Si_bridges": 44, "oxygens_on_one_Si": 8, "O_O_bonds": 0}, "structure_from_the_learned_potentials": {"cell_angstrom": [10.5, 10.5, 29.0], "elements": "O O O O O O Si O Si Si Si O O O O O Si Si Si O O O O O O Si Si Si O O O Si O O O O Si O O O O Si O O O O Si Si O O Si Si O O Si O O O O O Si Si Si Si O O O Si O O O Si O O Hf O O Hf O Hf O O O Hf O Hf O O O O Hf O Hf Hf Hf Hf O O O O O O Hf O O O Hf O Hf O O O O Hf O O Hf Hf O O O Hf O O Hf O Hf O O O Hf Hf O O O Hf Hf O O O O Hf O O O Ge O Ti Ti O O O Ti Ti O O O O O O O Ti O Ge O O Ti O", "tags": "101110011011010001010010011000100001011110010000100011110011111001010101211122122221221112212111211211222111121122221212211221122111221221112221111111111111111111111111", "positions_angstrom": [[8.218, 9.818, 12.043], [5.072, 6.774, 6.466], [4.966, 6.552, 10.06], [7.927, 2.218, 10.266], [0.571, 8.579, 12.004], [7.881, 7.636, 6.128], [1.552, 8.604, 6.471], [6.7, 8.272, 10.792], [3.893, 5.365, 9.84], [4.148, 9.952, 6.303], [7.962, 9.248, 10.554], [2.688, 5.612, 10.935], [2.979, 3.093, 6.373], [3.632, 2.058, 12.191], [3.766, 5.393, 8.195], [9.77, 1.144, 8.56], [4.413, 2.364, 6.604], [2.614, 7.087, 14.916], [8.202, 1.289, 8.964], [6.064, 3.049, 12.005], [1.189, 4.68, 7.955], [5.832, 3.13, 6.296], [5.338, 0.09, 12.541], [2.469, 7.542, 7.335], [9.342, 5.638, 5.407], [10.358, 7.6, 10.927], [3.964, 0.504, 11.803], [9.357, 4.074, 5.854], [6.7, 7.83, 8.32], [0.802, 9.751, 7.334], [0.811, 6.86, 9.829], [0.252, 5.694, 8.816], [4.373, 0.968, 5.756], [9.897, 6.681, 7.815], [2.63, 5.498, 5.872], [7.468, 5.832, 10.088], [3.447, 0.871, 8.757], [4.037, 0.513, 10.202], [0.866, 10.112, 10.057], [4.002, 4.522, 12.848], [9.255, 8.431, 10.06], [7.42, 2.819, 6.576], [1.883, 1.278, 8.574], [4.392, 3.886, 10.283], [0.444, 3.66, 5.766], [4.423, 2.023, 8.193], [1.805, 4.212, 6.498], [0.62, 0.262, 8.574], [8.451, 4.065, 11.926], [3.784, 10.035, 7.896], [9.432, 7.019, 6.275], [6.34, 7.835, 6.742], [2.171, 6.407, 13.498], [9.813, 4.74, 9.732], [6.456, 7.063, 9.762], [1.439, 3.953, 12.714], [8.34, 2.939, 5.168], [7.462, 1.465, 7.509], [4.181, 6.648, 15.086], [2.718, 10.037, 12.141], [4.528, 3.373, 11.828], [8.779, 5.25, 10.88], [2.518, 5.159, 12.52], [3.541, 6.37, 6.921], [8.438, 3.956, 7.252], [7.632, 10.353, 9.447], [2.795, 9.296, 5.598], [7.61, 2.68, 11.823], [5.598, 9.187, 6.178], [0.556, 0.888, 12.418], [0.24, 7.899, 5.732], [1.155, 10.07, 11.671], [7.848, 3.12, 21.814], [1.595, 2.705, 17.634], [0.768, 4.899, 17.118], [1.597, 6.701, 16.171], [7.848, 10.121, 21.814], [4.01, 1.366, 22.311], [10.299, 8.91, 15.901], [1.344, 6.615, 23.406], [7.892, 1.368, 23.771], [10.376, 6.617, 22.012], [10.375, 3.117, 22.014], [8.275, 3.479, 19.563], [2.639, 4.866, 23.782], [1.344, 3.115, 23.407], [9.118, 8.081, 20.208], [2.303, 4.338, 15.844], [8.922, 1.403, 19.954], [7.891, 4.868, 23.769], [6.599, 3.115, 23.401], [1.321, 8.402, 19.585], [9.262, 4.866, 22.298], [2.623, 3.019, 19.593], [4.904, 8.162, 18.489], [8.152, 9.909, 19.609], [0.198, 1.366, 23.827], [1.519, 4.893, 19.196], [7.188, 0.154, 18.013], [5.452, 1.365, 23.832], [1.994, 1.806, 14.902], [9.504, 1.016, 16.404], [1.345, 10.115, 23.407], [0.198, 4.867, 23.828], [2.598, 6.619, 21.825], [5.374, 6.19, 18.447], [3.485, 9.918, 16.363], [9.335, 5.17, 20.246], [10.496, 1.363, 18.208], [10.374, 10.115, 22.015], [9.719, 9.816, 18.292], [6.686, 8.418, 19.514], [5.122, 10.116, 22.019], [6.598, 6.614, 23.4], [2.639, 1.369, 23.783], [5.451, 8.364, 23.832], [0.678, 6.557, 20.003], [9.262, 1.366, 22.299], [3.784, 1.418, 20.201], [2.597, 3.12, 21.824], [7.849, 6.619, 21.814], [7.602, 6.599, 19.719], [0.02, 6.668, 18.128], [2.639, 8.368, 23.78], [4.011, 8.365, 22.309], [4.427, 10.358, 18.263], [1.002, 8.346, 17.446], [5.452, 4.865, 23.832], [7.891, 8.367, 23.768], [7.813, 1.658, 13.092], [2.735, 10.184, 19.614], [5.808, 1.524, 17.474], [0.197, 8.364, 23.829], [5.123, 3.115, 22.019], [9.887, 2.713, 14.386], [6.599, 10.114, 23.401], [9.262, 8.365, 22.298], [7.946, 5.4, 18.12], [3.942, 8.567, 20.195], [4.286, 1.308, 16.091], [5.123, 6.615, 22.017], [4.01, 4.865, 22.31], [2.597, 10.122, 21.824], [3.966, 4.518, 20.194], [1.305, 1.312, 19.774], [8.268, 6.11, 16.537], [3.046, 8.266, 17.652], [8.411, 1.732, 15.016], [2.836, 2.722, 16.24], [9.673, 5.255, 16.003], [2.625, 8.734, 15.003], [6.895, 5.947, 15.475], [6.94, 10.058, 13.269], [8.824, 9.614, 16.458], [6.666, 4.866, 20.233], [8.023, 7.879, 16.835], [7.013, 2.258, 16.03], [9.518, 6.441, 11.711], [9.726, 3.254, 18.213], [7.848, 10.346, 14.941], [4.144, 3.26, 17.994], [5.811, 7.405, 15.226], [1.776, 10.412, 17.562], [5.303, 4.472, 19.043], [5.27, 8.748, 16.445], [6.374, 8.409, 13.844], [0.898, 2.366, 13.512], [6.477, 3.003, 18.713]]}, "structure_after_r2SCAN": {"cell_angstrom": [10.5, 10.5, 29.0], "elements": "O O O O O O Si O Si Si Si O O O O O Si Si Si O O O O O O Si Si Si O O O Si O O O O Si O O O O Si O O O O Si Si O O Si Si O O Si O O O O O Si Si Si Si O O O Si O O O Si O O Hf O O Hf O Hf O O O Hf O Hf O O O O Hf O Hf Hf Hf Hf O O O O O O Hf O O O Hf O Hf O O O O Hf O O Hf Hf O O O Hf O O Hf O Hf O O O Hf Hf O O O Hf Hf O O O O Hf O O O Ge O Ti Ti O O O Ti Ti O O O O O O O Ti O Ge O O Ti O", "tags": "101110011011010001010010011000100001011110010000100011110011111001010101211122122221221112212111211211222111121122221212211221122111221221112221111111111111111111111111", "positions_angstrom": [[8.313, 9.898, 11.931], [5.072, 6.774, 6.466], [5.002, 6.547, 10.061], [7.903, 2.262, 10.216], [0.551, 8.608, 11.993], [7.881, 7.636, 6.128], [1.552, 8.604, 6.471], [6.737, 8.284, 10.78], [3.932, 5.372, 9.808], [4.148, 9.952, 6.303], [7.994, 9.247, 10.492], [2.704, 5.648, 10.833], [2.979, 3.093, 6.373], [3.623, 2.077, 12.155], [3.766, 5.393, 8.195], [9.77, 1.144, 8.56], [4.413, 2.364, 6.604], [2.812, 7.201, 14.669], [8.202, 1.289, 8.964], [6.057, 3.077, 11.983], [1.189, 4.68, 7.955], [5.832, 3.13, 6.296], [5.333, 0.119, 12.555], [2.469, 7.542, 7.335], [9.342, 5.638, 5.407], [10.366, 7.621, 10.903], [3.97, 0.518, 11.785], [9.357, 4.074, 5.854], [6.7, 7.83, 8.32], [0.802, 9.751, 7.334], [0.816, 6.864, 9.822], [0.252, 5.694, 8.816], [4.373, 0.968, 5.756], [9.897, 6.681, 7.815], [2.63, 5.498, 5.872], [7.489, 5.843, 10.066], [3.447, 0.871, 8.757], [4.069, 0.516, 10.189], [0.884, 10.082, 10.03], [3.992, 4.551, 12.777], [9.277, 8.428, 9.994], [7.42, 2.819, 6.576], [1.883, 1.278, 8.574], [4.398, 3.881, 10.239], [0.444, 3.66, 5.766], [4.423, 2.023, 8.193], [1.805, 4.212, 6.498], [0.62, 0.262, 8.574], [8.437, 4.111, 11.909], [3.784, 10.035, 7.896], [9.432, 7.019, 6.275], [6.34, 7.835, 6.742], [2.235, 6.525, 13.312], [9.826, 4.742, 9.74], [6.479, 7.071, 9.757], [1.43, 4.048, 12.556], [8.34, 2.939, 5.168], [7.462, 1.465, 7.509], [4.369, 6.732, 14.756], [2.716, 10.059, 12.111], [4.523, 3.387, 11.783], [8.792, 5.286, 10.869], [2.537, 5.22, 12.404], [3.541, 6.37, 6.921], [8.438, 3.956, 7.252], [7.62, 10.355, 9.411], [2.795, 9.296, 5.598], [7.6, 2.74, 11.754], [5.598, 9.187, 6.178], [0.556, 0.932, 12.323], [0.24, 7.899, 5.732], [1.154, 10.082, 11.639], [8.198, 3.3, 21.444], [1.924, 2.843, 17.33], [1.014, 5.03, 16.834], [1.89, 6.828, 15.978], [8.197, 10.302, 21.444], [4.359, 1.547, 21.941], [10.528, 9.002, 15.554], [1.694, 6.796, 23.036], [8.241, 1.549, 23.401], [10.726, 6.798, 21.642], [10.725, 3.298, 21.644], [8.598, 3.666, 19.172], [2.988, 5.046, 23.412], [1.694, 3.296, 23.037], [9.468, 8.261, 19.864], [2.494, 4.486, 15.493], [9.274, 1.579, 19.579], [8.241, 5.048, 23.399], [6.948, 3.295, 23.031], [1.638, 8.583, 19.255], [9.611, 5.047, 21.929], [2.961, 3.177, 19.241], [5.23, 8.308, 18.142], [8.442, 10.094, 19.277], [0.548, 1.546, 23.457], [1.846, 5.06, 18.855], [7.405, 0.367, 17.793], [5.802, 1.545, 23.462], [2.108, 1.909, 14.683], [9.699, 1.103, 16.136], [1.694, 10.295, 23.037], [0.547, 5.048, 23.458], [2.948, 6.8, 21.455], [5.627, 6.342, 17.983], [3.754, 10.068, 16.026], [9.678, 5.333, 19.881], [10.816, 1.496, 17.87], [10.724, 10.296, 21.646], [9.996, 9.925, 17.953], [7.013, 8.548, 19.168], [5.472, 10.296, 21.649], [6.948, 6.795, 23.03], [2.989, 1.55, 23.413], [5.801, 8.545, 23.462], [1.026, 6.729, 19.663], [9.611, 1.547, 21.929], [4.141, 1.59, 19.81], [2.946, 3.301, 21.454], [8.199, 6.8, 21.444], [8.019, 6.783, 19.329], [0.278, 6.834, 17.836], [2.989, 8.549, 23.411], [4.36, 8.546, 21.939], [4.705, 10.518, 17.889], [1.271, 8.513, 17.114], [5.801, 5.046, 23.462], [8.24, 8.548, 23.398], [7.86, 1.689, 12.965], [3.035, 10.317, 19.248], [5.975, 1.712, 17.243], [0.547, 8.545, 23.459], [5.472, 3.296, 21.649], [9.967, 2.845, 14.195], [6.948, 10.295, 23.031], [9.612, 8.546, 21.928], [8.246, 5.465, 17.764], [4.287, 8.744, 19.844], [4.513, 1.47, 15.766], [5.473, 6.795, 21.647], [4.359, 5.046, 21.94], [2.946, 10.302, 21.455], [4.297, 4.7, 19.835], [1.63, 1.46, 19.439], [8.534, 6.207, 16.186], [3.323, 8.489, 17.381], [8.537, 1.83, 14.822], [3.081, 2.884, 15.878], [9.981, 5.443, 15.65], [2.81, 8.844, 14.762], [7.146, 6.013, 15.157], [7.03, 10.136, 13.151], [9.078, 9.691, 16.172], [6.985, 5.122, 19.879], [8.288, 7.951, 16.605], [7.19, 2.442, 15.813], [9.517, 6.48, 11.7], [10.071, 3.419, 17.83], [7.942, 10.435, 14.788], [4.46, 3.438, 17.635], [6.011, 7.437, 14.947], [2.019, 10.576, 17.21], [5.638, 4.678, 18.692], [5.518, 8.854, 16.1], [6.599, 8.42, 13.586], [0.96, 2.444, 13.334], [6.754, 3.167, 18.463]]}, "run_times": ["melt and quench of 2 cells with the learned potential PET-MAD, 64 runs (168 atoms): 2,078 to 5,121 s each on 4 vCPUs (AMD EPYC, Intel Xeon).", "r²SCAN relaxation, 128 runs (168 atoms): 101 to 669 s each on 16 vCPUs (AMD EPYC, Intel Xeon).", "HSE06 single point, 4 runs (168 atoms): 376 to 597 s each on 16 vCPUs (AMD EPYC)."]}